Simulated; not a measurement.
{"material": "amorphous Nb₇₆Hf₂₄ oxide", "family": "optical oxide films and glasses", "design": {"base": "Nb", "second": "Hf", "second_percent": 24, "third": null, "third_percent": 0, "fourth": null, "fourth_percent": 0}, "nominal_atomic_percent": {"Hf": 7.1, "Nb": 22.49, "O": 70.41}, "method": "The learned potential PET-MAD-S 1.6 cooled 6 melts of about 98 atoms (starting temperature 3500 to 4000 K) at 78 to 89 K/ps, with its pressure corrected to DFT's, to 45% of their starting temperature, and then to 300 K in a few ps. r²SCAN+rVV10 then relaxed each glass's atoms and volume at 0 K. Springs kept the hot anions from pairing. So fast a quench leaves more disorder than a real glass has, and the composition may really crystallise or unmix. VASP then calculated the cells in r²SCAN+rVV10 at one k-point, without spin. A cell counts as relaxed if no force is over 0.15 eV/Å. A learned potential proposes how the ions follow a strain or a field, and directions in which it slides are pinned. That can leave one cell's modulus a fifth too high. The moduli are Voigt's averages, an upper bound. Neighbours are counted within 1.32 times the cation's usual distance to its three nearest anions, and their means are over the cations. The mean bond length averages each kind of bond's median. The formation energy is from the elements' crystals and molecules, whose runs had their own cutoff and k-meshes, with no correction. The electrons' responses are plain r²SCAN's. The spectrum is of independent electrons on a finer mesh, with the empty bands raised by HSE06's shift. Tauc's line is fitted where α is 30,000 to 200,000 per cm, and no gap is given where it ends well below the cells' lowest transitions. The index is at 633 nm, from ε∞ in a finite field, with that spectrum's dispersion.", "check_against_measurements": {"summary": "Against measurements on dense films and bulk glasses of oxides and oxynitrides, this method's mean error, and its root-mean-square error in a change, were: density 1% low and 5% (45 cases); Young's modulus 18% low and 21% (29 cases); index 1% high and 3% (34 cases); dielectric constant κ 3% low and 37% (76 cases); Tauc gap 13% low and 23% (31 cases, and 1 with no value). Over amorphous materials of all sorts, they were 1% high and 2% for 50 bond lengths, and 1% high and 13% for 53 coordination numbers. No formation energy or thermal conductivity was compared.", "properties": {"density": {"bar": "met", "least_change_taken_as_resolved": "12%"}, "Young's modulus": {"bar": "missed, with an error in a change of 21% (23% among films), against a bar of 11% and 64% for predicting no change", "least_change_taken_as_resolved": "26%"}, "refractive index": {"bar": "missed, with an error in a change of 4.1% among films, against a bar of 3.5% and 19% for predicting no change", "least_change_taken_as_resolved": "7%"}, "dielectric constant κ": {"bar": "missed, with an error in a change of 37% (45% among films), against a bar of 15% and 90% for predicting no change", "least_change_taken_as_resolved": "57%"}, "Tauc gap": {"bar": "missed, with an error in a change of 23%, against a bar of 9% and 39% for predicting no change", "least_change_taken_as_resolved": "26%"}, "mean bond length": {"bar": "missed, with an error in a change of 2.7% among films, against a bar of 2% and 22% for predicting no change", "least_change_taken_as_resolved": "4%"}, "mean coordination number": {"bar": "missed, with an error in a change of 13% (15% among films), against a bar of 10% and 69% for predicting no change", "least_change_taken_as_resolved": "17%"}}}, "density_g_per_cm3": {"mean": 5.227, "standard_error": 0.091, "cells": 6}, "youngs_modulus_gpa": {"mean": 82.556, "standard_error": 6.75, "cells": 6}, "refractive_index": {"mean": 2.107, "standard_error": 0.024, "cells": 4}, "static_dielectric_constant": {"mean": 19.308, "standard_error": 0.779, "cells": 4}, "tauc_gap_ev": {"mean": 4.284, "standard_error": 0.033, "cells": 4}, "mean_coordination": {"mean": 5.839, "standard_error": 0.107, "cells": 6}, "mean_bond_length_angstrom": {"mean": 2.004, "standard_error": 0.006, "cells": 6}, "formation_energy_ev_per_atom": {"mean": -3.028, "standard_error": 0.008, "cells": 6}, "reuss_lower_bound_on_youngs_modulus_gpa": 72.909, "neighbours": {"Hf": {"O": {"number": 6.31, "median_distance_angstrom": 2.097}}, "Nb": {"O": {"number": 5.689, "median_distance_angstrom": 1.972}}, "O": {"Hf": {"number": 0.64, "median_distance_angstrom": 2.097}, "Nb": {"number": 1.814, "median_distance_angstrom": 1.972}}}, "spectrum": {"note": "Near and below the gap it includes the defect states that so fast a quench leaves.", "photon_energy_ev": [3.3, 3.8, 4.3, 4.8, 5.3, 5.8, 6.3, 6.8, 7.3], "epsilon_2": [0.0, 0.0, 0.046, 0.821, 2.72, 4.632, 5.297, 5.359, 4.903]}, "notes_on_the_results": {"remarks": ["HSE06's highest filled and lowest empty levels at Γ, which may be a defect's, lie 4.04, 4.26, 4.32, 4.25 eV apart in the cells. It puts the six levels on each side of the gap 1.07 eV further apart, on average, than r²SCAN does.", "Tauc's line is fitted to the cells' mean r²SCAN spectrum of independent electrons, raised by that much, where α is 30,000 to 200,000 cm⁻¹. α first reaches 10,000 cm⁻¹ at 4.45 eV and 100,000 cm⁻¹ at 4.90 eV.", "The cells' own indices are 2.123, 2.143, 2.034, 2.127, and those cells' mean density is 5.148 g/cm³."]}, "run_times": ["melt and quench on the learned potential PET-MAD-S 1.6 (with VASP's single points, to correct its pressure), 6 runs (98 atoms): 4,657 to 8,881 s each on 4 vCPUs (AMD EPYC).", "r²SCAN+rVV10 relaxation in VASP, 6 runs (98 atoms): 535 to 3,553 s each on 16 vCPUs (AMD EPYC).", "r²SCAN response to a field in VASP, 4 runs (98 atoms): 2,822 to 4,030 s each on 16 vCPUs (AMD EPYC).", "r²SCAN response to a field in VASP (again, by damped steps, as the Born charges had missed their sum rule), 2 runs (98 atoms): 5,031 to 7,623 s each on 16 vCPUs (AMD EPYC).", "r²SCAN+rVV10 force constants in VASP, 4 runs (98 atoms): 770 to 1,089 s each on 16 vCPUs (AMD EPYC).", "r²SCAN+rVV10 elastic constants in VASP, 6 runs (98 atoms): 1,059 to 2,060 s each on 16 vCPUs (AMD EPYC).", "HSE06 levels in VASP, 4 runs (98 atoms): 276 to 355 s each on 16 vCPUs (AMD EPYC).", "r²SCAN optical spectrum in VASP, 4 runs (98 atoms): 828 to 1,085 s each on 16 vCPUs (AMD EPYC)."]}